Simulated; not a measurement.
{"formula": "SnTa3S6", "space_group": "P6_3/mcm", "property": "relaxed structure and formation energy", "method": {"name": "r²SCAN", "program": "dft", "known_error": "On compounds other than oxides and halides in our tests, it missed measured formation enthalpies by 0.06 eV per atom and volumes by 1.6% on average. Its competing phases and elements may have used any of our builds. Put on one zero, their energies agreed within 0.13 meV per atom in nine of ten, but about one magnetic run in fifty ended in another state."}, "notes": ["A learned potential took the relaxation's first steps, and DFT finished it. No distortion of lower symmetry was looked for, except any that an order of spins or orbitals brings, so the crystal may be unstable against one.", "The values with spin–orbit coupling rest on a further run, with no atom moved. All the others leave it out.", "The hull is built from a list of measured and predicted phases of these elements, in the same method. Most of those were relaxed by a learned potential and then loosely by DFT, which in a few left the potential's cell as it was.", "In our tests the cohesive energies of 22 transition metals missed by 0.4 eV per atom on average, and a compound carries its elements' errors in proportion.", "The states at the Fermi level are averaged over about 0.1 eV.", "A label such as Ta1 counts that element's sites, in the structure's order.", "The formation energy is relative to grey Sn, bcc Ta and orthorhombic S₈."], "caution": "Some of these results are doubtful; see the notes after them.", "structure": {"cell": {"a": 5.791, "c": 14.584}, "sites": [["Sn", "2b", 0, 0, 0], ["Ta", "2a", 0, 0, 0.25], ["Ta", "4c", "1/3", "2/3", 0.25], ["S", "12k", 0.3351, 0, 0.1436]], "relaxed_in": "r²SCAN", "before_relaxation": {"source": "a calculated one from the Materials Project", "space_group": "P6_3/mcm", "cell": {"a": 5.796, "c": 14.561}, "sites": [["Sn", "2b", 0, 0, 0], ["Ta", "2a", 0, 0, 0.25], ["Ta", "4c", "1/3", "2/3", 0.25], ["S", "12k", 0.3356, 0, 0.1434]]}}, "values": {"formation_energy_eV_per_atom": -1.137, "energy_above_hull_meV_per_atom": 0, "cohesive_energy_eV_per_atom": 5.62, "band_gap_eV": 0.0, "states_at_fermi_level_per_eV_per_atom": 0.25, "unenhanced_sommerfeld_coefficient_mJ_per_K2_per_mol_of_atoms": 0.6, "density_g_per_cm3": 6.69, "volume_Å3_per_atom": 21.18, "magnetic_order": "none", "formation_energy_with_spin_orbit_eV_per_atom": -1.129, "band_gap_with_spin_orbit_eV": 0.0, "states_at_fermi_level_with_spin_orbit_per_eV_per_atom": 0.25, "dimensions_of_bonding": 3, "is_polar": false, "nearest_neighbours_Å": {"Ta–S": 2.47, "Sn–S": 2.86}, "neighbours": {"Sn": "6 S at 2.86 Å", "Ta1": "6 S at 2.48 Å and 6 Ta at 3.34 Å [TaS₆ trigonal prism]", "Ta2": "6 S at 2.47 Å and 6 Ta at 3.34 Å [TaS₆ trigonal prism]", "S": "3 Ta (2 at 2.47 and 1 at 2.48 Å) and 1 Sn at 2.86 Å"}, "shortest_distances_of_other_pairs_Å": {"Sn–Ta": 3.65}, "lowest_mixture_of_other_formulas": [{"formula": "Ta27S50", "space_group": "P1", "share_of_atoms": 0.67, "formation_energy_eV_per_atom": -1.228, "structure_is_from": "the Materials Project"}, {"formula": "SnTaS2", "space_group": "P6_3/mmc", "share_of_atoms": 0.261, "formation_energy_eV_per_atom": -0.945, "structure_is_from": "the Materials Project"}, {"formula": "SnS", "space_group": "Pnma", "share_of_atoms": 0.07, "formation_energy_eV_per_atom": -0.488, "structure_is_from": "the Materials Project"}], "energy_above_that_mixture_meV_per_atom": -34}, "notes_on_the_results": {"notes": ["Through its 6 S, Sn shares faces with 2 Ta, and corners with 12 Ta. Through its 6 S, Ta1 shares faces with 2 Sn, and edges with 6 Ta. Through its 6 S, Ta2 shares edges with 6 Ta, and corners with 6 Sn.", "Another structure of this formula, one built by analogy with a form of SnNb₃S₆, in space group P6_322, is level with the crystal, and has nearly the same volume.", "The relaxed crystal is itself among the listed phases, one from the Materials Project, and the Materials Project or the COD lists a sample in its space group.", "No lower state came from starting with parallel spins.", "Its electrons could fill whole bands, but these overlap the next by at least 1.62 eV."]}, "run_times": {"relaxation_and_ground_state": ["r²SCAN single point, 2 runs (20 atoms): 8 s (108 k-points, light settings) and 14 s (32 k-points, spin-polarised) on 4 vCPUs (AMD EPYC).", "r²SCAN single point, 3 runs (20 atoms): from 8 s (324 k-points) to 9 s (108 k-points, spin-polarised, light settings) on 16 vCPUs (AMD EPYC), summing to 25 s.", "r²SCAN relaxation (20 atoms, 147 k-points, 4 steps): 8 s on 16 vCPUs (AMD EPYC).", "r²SCAN single point with band energies (20 atoms, 147 k-points, bands at 71 k-points): 14 s on 16 vCPUs (AMD EPYC).", "r²SCAN single point with density of states (20 atoms, 50 k-points, 400-point k-mesh for the density of states): 8 s on 16 vCPUs (AMD EPYC).", "r²SCAN+SOC single point with density of states (20 atoms, 50 k-points, 400-point k-mesh for the density of states): 26 s on 16 vCPUs (AMD EPYC).", "Together these used 23 vCPU-minutes."]}}